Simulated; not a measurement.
{"formula": "Li2O", "space_group": "Pnma", "property": "elastic stiffness", "method": {"name": "r²SCAN, from the stresses under strains of about 1% with the atoms relaxed, at 0 K", "program": "dft", "known_error": "In our tests of r²SCAN on semiconductors and insulators without moments, the bulk modulus was typically 6% from the measured one (167 crystals), and the shear modulus 4%, mostly too high (57)."}, "notes": ["The constants are the independent ones, in Voigt's notation, with x along a and y in the plane of a and b.", "The first three moduli are a polycrystal's, as Hill's means of Reuss's and Voigt's bounds, and they give the sound speeds and the Debye temperature. The hydrostatic bulk modulus is a single crystal's, in the limit of zero pressure. The minimum conductivity is Cahill's estimate of what vibrations alone would carry in the same solid fully disordered, at high temperature, and isn't the crystal's.", "An elastically stable crystal can still have unstable vibrations.", "The remaining notes are on the crystal's structure and ground state.", "The gap in r²SCAN is typically 20 to 30% too narrow, by our tests."], "structure": {"cell": {"a": 5.054, "b": 3.09, "c": 5.814}, "sites": [["Li", "4c", 0.0108, 0.25, 0.1589], ["Li", "4c", 0.141, 0.25, 0.58], ["O", "4c", 0.254, 0.25, 0.9006]], "relaxed_in": "r²SCAN", "starting_structure": "a calculated one from the Materials Cloud three-dimensional crystals database, as copied in the data set Massive Atomic Diversity"}, "values": {"bulk_modulus_GPa": 80.3, "shear_modulus_GPa": 50.4, "young_modulus_GPa": 125, "poisson_ratio": 0.24, "elastically_stable": true, "elastic_constants_GPa": {"C11": 203, "C12": 25.5, "C13": 45.1, "C22": 171, "C23": 29.6, "C33": 153, "C44": 20.6, "C55": 51.1, "C66": 66.9}, "density_g_per_cm3": 2.19, "hydrostatic_bulk_modulus_GPa": 79.7, "bulk_modulus_bounds_GPa": [79.7, 80.8], "shear_modulus_bounds_GPa": [44.7, 56.2], "universal_anisotropy_index": 1.3, "bulk_over_shear_modulus": 1.59, "young_moduli_along_x_y_z_GPa": [188, 164, 140], "linear_compressibilities_along_x_y_z_per_TPa": [3.32, 4.54, 4.68], "longitudinal_sound_speed_km_per_s": 8.21, "transverse_sound_speed_km_per_s": 4.8, "mean_sound_speed_km_per_s": 5.33, "debye_temperature_K": 808, "minimum_lattice_thermal_conductivity_W_per_m_K": 2.6}, "measured": ["Measured on Li2O (Fm-3m): Young's modulus 140 GPa (ceramic).", "Measured: bulk modulus 188 GPa (anti-cottunite).", "Measured on Li2O (Fm-3m): density 2013 kg/m³ (298 K).", "Measured on Li2O (Fm-3m): density 2.013 g/cm³ (given as specific gravity).", "Measured on Li2O (CaF2 type, Fm-3m): density 2.013 g/cm³."], "ground_state": {"method": "r²SCAN", "program": "dft", "energy_above_hull_meV_per_atom": 89, "magnetic_order": "none"}, "notes_on_the_results": {"notes": ["The remaining notes are on the crystal's structure and ground state.", "The crystal lies 89 meV per atom above another structure of this formula, a measured one (COD 4121514) in space group Fm-3m."]}, "run_times": {"this_property": ["r²SCAN relaxation in a fixed cell for the elastic constants, 6 runs (12 atoms, 224 k-points): from 5 s (4 steps) to 7 s (5 steps) on 16 vCPUs (AMD EPYC), summing to 37 s.", "r²SCAN relaxation in a fixed cell for the elastic constants (12 atoms, 224 k-points, 1 step): 10 s on 4 vCPUs (AMD EPYC).", "Together these used 11 vCPU-minutes."]}}